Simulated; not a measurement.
{"formula": "MgPdZnIn", "space_group": "Pmmm", "property": "Bader charges", "method": {"name": "r²SCAN, with Bader's analysis of the density", "program": "our DFT code", "known_error": "In our tests on over 100 crystals, our DFT code's and VASP's mean charges of an element differed by 0.01 e in the median, and by about 0.3 e at most, in perchlorates, where our DFT code's match a calculation with all the electrons."}, "notes": ["A Bader charge is not an oxidation state: in a salt it's usually smaller, and in an alloy it also counts how the atoms share the space.", "Our own script averages the atoms' charges, and gives any maximum of the density on a bond between two like atoms of a non-metal or metalloid to those atoms.", "Electrons between the atoms, as in an electride, count as an atom's unless the density has a maximum there."], "structure": {"cell": {"a": 3.701, "b": 4.269, "c": 4.334}, "sites": [["Mg", "1a", 0, 0, 0], ["Pd", "1f", 0.5, 0.5, 0], ["Zn", "1d", 0.5, 0, 0.5], ["In", "1g", 0, 0.5, 0.5]], "relaxed_in": "r²SCAN", "starting_structure": "a calculated one from the Alexandria database"}, "values": {"mean_charges_e": {"Mg": 1.59, "Pd": -1.14, "Zn": -0.4, "In": -0.05}, "mean_basin_volumes_Å3": {"Mg": 5.8, "Pd": 23.4, "Zn": 18.4, "In": 20.8}}, "ground_state": {"method": "r²SCAN", "program": "our DFT code", "energy_above_hull_meV_per_atom": 115, "magnetic_order": "none"}, "run_times": {"this_property": ["Our DFT code, r²SCAN single point with Bader charges (4 atoms, 2,904 k-points): 34 s on 4 vCPUs (Intel Xeon)."]}}